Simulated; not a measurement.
{"material": "amorphous TiO₂ on GaP", "family": "amorphous insulators on silicon, germanium and other cubic channels", "design": {"channel": "GaP", "host": "Ti", "guest": null, "share": 0.3, "nitrogen": 0}, "what": "one periodic stack of amorphous TiO₂ and GaP(001), with two interfaces", "formula": "Ga48Ti40O92P40", "method": "A stack is periodic, with two abrupt interfaces on GaP(001), and has no native oxide, interlayer, hydrogen or fixed charge. Both of the channel's faces end in Ga. The insulator has just enough extra anions to take the electrons of the faces' cut bonds. The insulator was melted and quenched between the faces by the learned potential PET-MAD, with every mass set to 25 u, under restraints that keep the channel whole, its back bonds free of anions, the anions apart and the film unpolarised. Then r²SCAN relaxed it for up to about eight steps at one k-point, with the channel's inner planes held, and lined up the two sides by the potentials at their atoms. The insulator's edges are medians over 6 cells of the glass alone, which PET-MAD quenched and r²SCAN relaxed. They are from PBE0 with 1/ε∞ of exact exchange, in one snapshot of PET-MAD's zero-point and 300 K vibrations. The channel's edges are HSE06's at r²SCAN's lattice, with the valence edge raised as spin–orbit coupling raises r²SCAN's. The code is our DFT code, but for the channel's lattice and spin–orbit shift and the glass's ε∞, which are VASP's.", "check_against_measurements": {"summary": "This method failed its check, against internal photoemission from one group on 12 channels and photoemission from seven groups on silicon. Between channels, a change in the insulator's conduction edge over the channel's valence edge was 0.68 eV off (root mean square), where 0.5 was allowed and predicting no change gives 0.70. A change of insulator was 0.69 eV off for electrons, against 0.64, and 0.87 for holes, against 0.92. Without silica, both were about twice as far off as predicting no change. Against internal photoemission, the conduction edges of insulators other than silica lay 0.5 eV too low on silicon, on average, and 0.5 eV too high on germanium. Barriers for holes were 0.7 eV too high on average, and Al₂O₃'s and HfO₂'s on silicon 0.9 to 2.3 eV too high. Nine of the alloy channels weren't compared, SiGe among them. The channel's gap, which the barrier for electrons subtracts, is unchecked, as are the density, the permittivity and the bonds.", "properties": {}}, "caveats": ["The potential feels no long-range field, and it sets where the ions near the interface end up, and so the interface's dipole. Melting eight pairs again in r²SCAN moved their mean barriers by up to 0.7 eV, and the standard errors leave that out.", "A stack has a gap if r²SCAN gives it over 0.3 eV at its one k-point. The others are averaged in, and the mean is unsound if they are the majority.", "By our own rule, a cell is partly crystallised if its cations' strongest Bragg peak is over half a perfect crystal's. Glassy ones have 0.15 to 0.4 of it, and some lie between.", "The hybrid's gaps of these glasses can miss those of real films by about 2 eV either way. Silica's is 9.9 eV against a measured 8.9 (Afanas'ev and Stesmans, 2000)."], "this_stack": {"electron_barrier_ev": 0.05, "hole_barrier_ev": 2.372, "r2scan_gap_at_one_k_point_ev": 1.579}, "mean_of_all_stacks": {"electron_barrier_ev": -0.018, "hole_barrier_ev": 2.441, "percent_with_a_gap": 100.0}, "partly_crystallised": false, "strongest_bragg_peak_of_the_cations": 0.419, "mean_atom_of_the_channel_faces": {"bonds_to_insulator_anions": 2.0, "bonds_to_insulator_cations": 0.062, "bonds_along_the_face": 0.0, "share_with_under_four_bonds": 0.062}, "largest_force_left_ev_angstrom": 0.164, "quench_ps": 13.8, "structure_from_learned_potential": {"lattice_angstrom": [[10.9, 0.0, 0.0], [0.0, 10.9, 0.0], [0.0, 0.0, 31.057]], "sites_fractional": [["Ga", 0.9827, 0.9975, 0.4387], ["Ga", 0.2928, 0.2837, 0.4402], ["Ga", 0.0041, 0.5208, 0.439], ["Ga", 0.2264, 0.7382, 0.4358], ["Ga", 0.5013, 0.0072, 0.4363], ["Ga", 0.7204, 0.2218, 0.4475], ["Ga", 0.5065, 0.5064, 0.4344], ["Ga", 0.7769, 0.7788, 0.4409], ["P", 0.1283, 0.3772, 0.4004], ["P", 0.3742, 0.1298, 0.394], ["P", 0.119, 0.8787, 0.3941], ["P", 0.3708, 0.6279, 0.3945], ["P", 0.6332, 0.3719, 0.3965], ["P", 0.8638, 0.1262, 0.3959], ["P", 0.626, 0.8741, 0.3964], ["P", 0.8742, 0.6347, 0.3946], ["Ga", 0.9987, 0.2489, 0.3542], ["Ga", 0.2481, 0.001, 0.3513], ["Ga", 0.0008, 0.7521, 0.3499], ["Ga", 0.2475, 0.4988, 0.3516], ["Ga", 0.5052, 0.2531, 0.3511], ["Ga", 0.7495, 0.0001, 0.351], ["Ga", 0.5002, 0.7508, 0.3516], ["Ga", 0.7517, 0.5007, 0.3521], ["P", 0.125, 0.125, 0.3071], ["P", 0.375, 0.375, 0.3071], ["P", 0.125, 0.625, 0.3071], ["P", 0.375, 0.875, 0.3071], ["P", 0.625, 0.125, 0.3071], ["P", 0.875, 0.375, 0.3071], ["P", 0.625, 0.625, 0.3071], ["P", 0.875, 0.875, 0.3071], ["Ga", 0.0, 0.0, 0.2632], ["Ga", 0.25, 0.25, 0.2632], ["Ga", 0.0, 0.5, 0.2632], ["Ga", 0.25, 0.75, 0.2632], ["Ga", 0.5, 0.0, 0.2632], ["Ga", 0.75, 0.25, 0.2632], ["Ga", 0.5, 0.5, 0.2632], ["Ga", 0.75, 0.75, 0.2632], ["P", 0.125, 0.375, 0.2194], ["P", 0.375, 0.125, 0.2194], ["P", 0.125, 0.875, 0.2194], ["P", 0.375, 0.625, 0.2194], ["P", 0.625, 0.375, 0.2194], ["P", 0.875, 0.125, 0.2194], ["P", 0.625, 0.875, 0.2194], ["P", 0.875, 0.625, 0.2194], ["Ga", 0.0, 0.25, 0.1755], ["Ga", 0.25, 0.0, 0.1755], ["Ga", 0.0, 0.75, 0.1755], ["Ga", 0.25, 0.5, 0.1755], ["Ga", 0.5, 0.25, 0.1755], ["Ga", 0.75, 0.0, 0.1755], ["Ga", 0.5, 0.75, 0.1755], ["Ga", 0.75, 0.5, 0.1755], ["P", 0.125, 0.125, 0.1316], ["P", 0.375, 0.375, 0.1316], ["P", 0.125, 0.625, 0.1316], ["P", 0.375, 0.875, 0.1316], ["P", 0.625, 0.125, 0.1316], ["P", 0.875, 0.375, 0.1316], ["P", 0.625, 0.625, 0.1316], ["P", 0.875, 0.875, 0.1316], ["Ga", 0.9956, 0.0035, 0.0872], ["Ga", 0.2482, 0.2502, 0.0863], ["Ga", 0.003, 0.4957, 0.0855], ["Ga", 0.2491, 0.7507, 0.0875], ["Ga", 0.4954, 0.004, 0.0881], ["Ga", 0.7497, 0.2521, 0.0861], ["Ga", 0.4966, 0.5024, 0.0893], ["Ga", 0.7562, 0.7473, 0.0869], ["P", 0.1261, 0.371, 0.0389], ["P", 0.3762, 0.1271, 0.0427], ["P", 0.126, 0.8806, 0.0448], ["P", 0.366, 0.6192, 0.0431], ["P", 0.6229, 0.3837, 0.0468], ["P", 0.873, 0.1257, 0.0391], ["P", 0.621, 0.8781, 0.0455], ["P", 0.8836, 0.6229, 0.0409], ["Ga", 0.0239, 0.2242, 0.9948], ["Ga", 0.2434, 0.0114, 0.0001], ["Ga", 0.9966, 0.7692, 0.0002], ["Ga", 0.2708, 0.4768, 0.9932], ["Ga", 0.489, 0.2742, 0.0023], ["Ga", 0.7552, 0.9806, 0.0001], ["Ga", 0.528, 0.7157, 0.0113], ["Ga", 0.7295, 0.5183, 0.0013], ["O", 0.0438, 0.6516, 0.8485], ["O", 0.3845, 0.3716, 0.9733], ["O", 0.7418, 0.2412, 0.893], ["O", 0.6393, 0.9499, 0.7222], ["O", 0.3044, 0.2164, 0.4942], ["O", 0.3628, 0.5663, 0.6284], ["O", 0.8575, 0.0677, 0.699], ["Ti", 0.8077, 0.8728, 0.5334], ["Ti", 0.174, 0.3396, 0.8318], ["O", 0.4559, 0.3403, 0.6466], ["Ti", 0.1188, 0.158, 0.9037], ["O", 0.6276, 0.6324, 0.9774], ["Ti", 0.8147, 0.3717, 0.5147], ["O", 0.8945, 0.9664, 0.8788], ["O", 0.7354, 0.7495, 0.4971], ["O", 0.6887, 0.788, 0.5705], ["Ti", 0.0011, 0.0626, 0.6665], ["O", 0.899, 0.4697, 0.4798], ["O", 0.0347, 0.7903, 0.9388], ["Ti", 0.7931, 0.1825, 0.7477], ["Ti", 0.9614, 0.4646, 0.7528], ["Ti", 0.065, 0.8515, 0.6067], ["Ti", 0.4796, 0.3369, 0.5198], ["Ti", 0.8924, 0.5452, 0.5805], ["O", 0.2592, 0.8908, 0.8029], ["O", 0.1444, 0.9811, 0.6294], ["O", 0.2363, 0.5548, 0.5385], ["O", 0.4544, 0.947, 0.4907], ["O", 0.4361, 0.7991, 0.6379], ["O", 0.6513, 0.6562, 0.7418], ["O", 0.1363, 0.092, 0.7014], ["O", 0.119, 0.711, 0.6461], ["O", 0.8887, 0.5418, 0.7968], ["O", 0.9727, 0.1922, 0.6323], ["Ti", 0.4398, 0.4012, 0.7895], ["Ti", 0.3788, 0.5485, 0.5699], ["Ti", 0.8888, 0.5893, 0.8557], ["Ti", 0.1845, 0.8578, 0.9179], ["Ti", 0.4108, 0.18, 0.8568], ["O", 0.441, 0.0655, 0.8166], ["O", 0.3977, 0.409, 0.7311], ["O", 0.411, 0.3935, 0.4646], ["O", 0.497, 0.1886, 0.5551], ["O", 0.3151, 0.2768, 0.8086], ["O", 0.5766, 0.6109, 0.4726], ["Ti", 0.0186, 0.5759, 0.663], ["Ti", 0.3944, 0.9512, 0.7788], ["O", 0.5093, 0.3154, 0.8489], ["Ti", 0.143, 0.6792, 0.5251], ["O", 0.86, 0.8553, 0.9825], ["O", 0.1047, 0.5047, 0.7095], ["O", 0.9953, 0.6453, 0.5501], ["O", 0.4522, 0.7051, 0.5506], ["Ti", 0.136, 0.5789, 0.8984], ["Ti", 0.7795, 0.91, 0.6805], ["Ti", 0.3505, 0.8686, 0.5364], ["O", 0.8431, 0.2296, 0.4883], ["O", 0.9744, 0.5007, 0.9008], ["O", 0.7246, 0.9793, 0.9395], ["O", 0.0168, 0.8598, 0.8048], ["O", 0.268, 0.212, 0.8898], ["O", 0.2627, 0.7902, 0.4912], ["O", 0.3605, 0.3689, 0.5656], ["O", 0.0564, 0.2376, 0.8545], ["Ti", 0.6618, 0.8141, 0.761], ["O", 0.6097, 0.1835, 0.9745], ["Ti", 0.6485, 0.1276, 0.923], ["O", 0.3992, 0.0369, 0.7243], ["O", 0.8166, 0.7995, 0.7202], ["O", 0.6857, 0.7707, 0.6555], ["Ti", 0.8837, 0.9475, 0.8186], ["O", 0.1164, 0.4233, 0.7839], ["Ti", 0.6154, 0.6455, 0.5275], ["O", 0.1384, 0.1158, 0.9696], ["Ti", 0.2401, 0.5394, 0.7505], ["Ti", 0.4514, 0.4827, 0.6777], ["Ti", 0.3752, 0.2444, 0.6101], ["O", 0.6393, 0.1874, 0.7117], ["O", 0.8779, 0.0743, 0.7826], ["O", 0.524, 0.4936, 0.5442], ["O", 0.5983, 0.116, 0.4679], ["O", 0.2103, 0.4571, 0.872], ["O", 0.1399, 0.9961, 0.8906], ["Ti", 0.5813, 0.8517, 0.6138], ["Ti", 0.5486, 0.0703, 0.6904], ["O", 0.1883, 0.5716, 0.9536], ["O", 0.4023, 0.0963, 0.6465], ["O", 0.9311, 0.9061, 0.6475], ["O", 0.3426, 0.5273, 0.7994], ["O", 0.6068, 0.5302, 0.6735], ["O", 0.903, 0.3738, 0.5675], ["Ti", 0.1811, 0.1245, 0.5166], ["O", 0.1077, 0.6381, 0.464], ["O", 0.601, 0.4491, 0.7938], ["O", 0.0445, 0.4687, 0.6199], ["O", 0.72, 0.0131, 0.5371], ["O", 0.8213, 0.7213, 0.888], ["O", 0.5034, 0.83, 0.7796], ["O", 0.884, 0.5542, 0.7071], ["O", 0.1689, 0.6754, 0.7691], ["O", 0.2907, 0.8965, 0.9595], ["Ti", 0.6712, 0.3487, 0.8332], ["O", 0.263, 0.8595, 0.6935], ["O", 0.2153, 0.2613, 0.6214], ["O", 0.9546, 0.8866, 0.5629], ["O", 0.7515, 0.8522, 0.8082], ["O", 0.7507, 0.5451, 0.5484], ["O", 0.7807, 0.4512, 0.8647], ["O", 0.0976, 0.0676, 0.4725], ["Ti", 0.1491, 0.7707, 0.8166], ["O", 0.201, 0.7901, 0.5698], ["Ti", 0.8603, 0.3624, 0.9135], ["Ti", 0.057, 0.2978, 0.5994], ["Ti", 0.2706, 0.0202, 0.6788], ["O", 0.493, 0.9405, 0.5685], ["O", 0.2254, 0.7398, 0.8788], ["Ti", 0.5593, 0.0501, 0.5282], ["O", 0.8687, 0.6206, 0.6325], ["O", 0.7112, 0.2295, 0.7971], ["O", 0.6373, 0.9931, 0.6424], ["O", 0.6407, 0.3404, 0.5018], ["O", 0.8796, 0.8954, 0.4698], ["O", 0.2659, 0.008, 0.5468], ["O", 0.8899, 0.3164, 0.7424], ["O", 0.9852, 0.2564, 0.9366], ["Ti", 0.858, 0.8551, 0.9188], ["Ti", 0.7327, 0.6376, 0.692], ["O", 0.3406, 0.6189, 0.7055], ["Ti", 0.3015, 0.7248, 0.6618], ["O", 0.0863, 0.2249, 0.5488], ["O", 0.5042, 0.1038, 0.8979], ["O", 0.7956, 0.4187, 0.9599]]}, "structure_after_r2scan": {"lattice_angstrom": [[10.9, 0.0, 0.0], [0.0, 10.9, 0.0], [0.0, 0.0, 31.057]], "sites_fractional": [["Ga", 0.9849, 0.9952, 0.439], ["Ga", 0.2975, 0.2781, 0.4414], ["Ga", 0.0077, 0.5154, 0.4391], ["Ga", 0.2275, 0.7341, 0.4363], ["Ga", 0.5038, 0.0017, 0.4369], ["Ga", 0.7208, 0.218, 0.4483], ["Ga", 0.5071, 0.5047, 0.4357], ["Ga", 0.7801, 0.7714, 0.4405], ["P", 0.1325, 0.3733, 0.4009], ["P", 0.3766, 0.1257, 0.3945], ["P", 0.1201, 0.876, 0.3947], ["P", 0.3719, 0.6254, 0.3949], ["P", 0.6335, 0.3702, 0.3972], ["P", 0.8648, 0.1247, 0.3965], ["P", 0.6288, 0.8702, 0.3968], ["P", 0.8775, 0.6297, 0.3945], ["Ga", 0.9992, 0.2484, 0.3542], ["Ga", 0.248, 0.0, 0.3513], ["Ga", 0.001, 0.7511, 0.3499], ["Ga", 0.2477, 0.4975, 0.3517], ["Ga", 0.5049, 0.2522, 0.3513], ["Ga", 0.7495, 0.9991, 0.3511], ["Ga", 0.5002, 0.7497, 0.3516], ["Ga", 0.7511, 0.499, 0.352], ["P", 0.125, 0.125, 0.3071], ["P", 0.375, 0.375, 0.3071], ["P", 0.125, 0.625, 0.3071], ["P", 0.375, 0.875, 0.3071], ["P", 0.625, 0.125, 0.3071], ["P", 0.875, 0.375, 0.3071], ["P", 0.625, 0.625, 0.3071], ["P", 0.875, 0.875, 0.3071], ["Ga", 0.0, 0.0, 0.2632], ["Ga", 0.25, 0.25, 0.2632], ["Ga", 0.0, 0.5, 0.2632], ["Ga", 0.25, 0.75, 0.2632], ["Ga", 0.5, 0.0, 0.2632], ["Ga", 0.75, 0.25, 0.2632], ["Ga", 0.5, 0.5, 0.2632], ["Ga", 0.75, 0.75, 0.2632], ["P", 0.125, 0.375, 0.2194], ["P", 0.375, 0.125, 0.2194], ["P", 0.125, 0.875, 0.2194], ["P", 0.375, 0.625, 0.2194], ["P", 0.625, 0.375, 0.2194], ["P", 0.875, 0.125, 0.2194], ["P", 0.625, 0.875, 0.2194], ["P", 0.875, 0.625, 0.2194], ["Ga", 0.0, 0.25, 0.1755], ["Ga", 0.25, 0.0, 0.1755], ["Ga", 0.0, 0.75, 0.1755], ["Ga", 0.25, 0.5, 0.1755], ["Ga", 0.5, 0.25, 0.1755], ["Ga", 0.75, 0.0, 0.1755], ["Ga", 0.5, 0.75, 0.1755], ["Ga", 0.75, 0.5, 0.1755], ["P", 0.125, 0.125, 0.1316], ["P", 0.375, 0.375, 0.1316], ["P", 0.125, 0.625, 0.1316], ["P", 0.375, 0.875, 0.1316], ["P", 0.625, 0.125, 0.1316], ["P", 0.875, 0.375, 0.1316], ["P", 0.625, 0.625, 0.1316], ["P", 0.875, 0.875, 0.1316], ["Ga", 0.9952, 0.0041, 0.0871], ["Ga", 0.2483, 0.2504, 0.0862], ["Ga", 0.0022, 0.4963, 0.0861], ["Ga", 0.2486, 0.7514, 0.0876], ["Ga", 0.4954, 0.0042, 0.0881], ["Ga", 0.7491, 0.2523, 0.0863], ["Ga", 0.4959, 0.503, 0.0888], ["Ga", 0.7548, 0.7485, 0.0869], ["P", 0.1259, 0.3736, 0.0396], ["P", 0.3771, 0.1282, 0.0422], ["P", 0.1257, 0.8809, 0.0448], ["P", 0.3647, 0.6205, 0.0426], ["P", 0.6228, 0.3839, 0.0462], ["P", 0.8732, 0.1277, 0.0389], ["P", 0.6205, 0.8793, 0.045], ["P", 0.8821, 0.6224, 0.0416], ["Ga", 0.0227, 0.2302, 0.995], ["Ga", 0.2415, 0.0132, 0.0003], ["Ga", 0.9962, 0.7667, 0.0008], ["Ga", 0.2676, 0.4792, 0.9928], ["Ga", 0.487, 0.2774, 0.0014], ["Ga", 0.7577, 0.9814, 0.0001], ["Ga", 0.5267, 0.7172, 0.0107], ["Ga", 0.7286, 0.5202, 0.001], ["O", 0.0358, 0.6678, 0.8465], ["O", 0.3805, 0.3734, 0.9727], ["O", 0.7477, 0.247, 0.8923], ["O", 0.6563, 0.9234, 0.7192], ["O", 0.3155, 0.2051, 0.4948], ["O", 0.372, 0.5527, 0.6284], ["O", 0.8728, 0.044, 0.6996], ["Ti", 0.82, 0.8604, 0.5314], ["Ti", 0.1781, 0.3386, 0.8336], ["O", 0.4642, 0.3264, 0.6476], ["Ti", 0.1212, 0.1642, 0.9057], ["O", 0.6264, 0.633, 0.9775], ["Ti", 0.8226, 0.3587, 0.515], ["O", 0.8971, 0.9444, 0.8754], ["O", 0.7552, 0.7296, 0.4972], ["O", 0.6955, 0.7735, 0.5689], ["Ti", 0.015, 0.0446, 0.6664], ["O", 0.9049, 0.4564, 0.4797], ["O", 0.0344, 0.7891, 0.9392], ["Ti", 0.7953, 0.1525, 0.7498], ["Ti", 0.9668, 0.4337, 0.7516], ["Ti", 0.0756, 0.8347, 0.6058], ["Ti", 0.4874, 0.3262, 0.5197], ["Ti", 0.9001, 0.5287, 0.5809], ["O", 0.3165, 0.8282, 0.7998], ["O", 0.1573, 0.9622, 0.6301], ["O", 0.2491, 0.5407, 0.5363], ["O", 0.4624, 0.9359, 0.4914], ["O", 0.4441, 0.7868, 0.6389], ["O", 0.6565, 0.6613, 0.7428], ["O", 0.1505, 0.0758, 0.7015], ["O", 0.1226, 0.6949, 0.646], ["O", 0.8976, 0.5083, 0.7967], ["O", 0.9849, 0.1741, 0.6324], ["Ti", 0.4453, 0.3964, 0.7896], ["Ti", 0.3885, 0.5378, 0.5696], ["Ti", 0.8806, 0.6006, 0.8488], ["Ti", 0.1808, 0.8605, 0.9179], ["Ti", 0.4114, 0.1808, 0.8578], ["O", 0.4169, 0.0596, 0.8183], ["O", 0.4012, 0.3933, 0.7316], ["O", 0.4152, 0.3883, 0.4661], ["O", 0.5076, 0.1778, 0.556], ["O", 0.321, 0.2778, 0.8105], ["O", 0.5789, 0.6106, 0.4731], ["Ti", 0.0221, 0.5592, 0.6638], ["Ti", 0.4322, 0.932, 0.7831], ["O", 0.5197, 0.3093, 0.8467], ["Ti", 0.1529, 0.6656, 0.5255], ["O", 0.8585, 0.8521, 0.984], ["O", 0.1061, 0.4848, 0.7095], ["O", 0.0085, 0.6276, 0.5525], ["O", 0.4627, 0.694, 0.5523], ["Ti", 0.1282, 0.5838, 0.8977], ["Ti", 0.792, 0.8912, 0.6779], ["Ti", 0.3592, 0.8574, 0.5368], ["O", 0.8455, 0.2154, 0.4894], ["O", 0.9706, 0.5073, 0.8956], ["O", 0.7329, 0.9867, 0.9395], ["O", 0.0704, 0.8886, 0.8047], ["O", 0.2715, 0.2195, 0.8913], ["O", 0.2698, 0.7798, 0.4921], ["O", 0.3729, 0.3567, 0.5671], ["O", 0.0582, 0.2403, 0.856], ["Ti", 0.7081, 0.8031, 0.7643], ["O", 0.608, 0.191, 0.972], ["Ti", 0.6543, 0.1322, 0.9221], ["O", 0.4211, 0.0011, 0.7255], ["O", 0.8385, 0.7776, 0.7169], ["O", 0.6952, 0.7516, 0.6542], ["Ti", 0.9096, 0.9046, 0.8185], ["O", 0.1242, 0.409, 0.7828], ["Ti", 0.6263, 0.6349, 0.528], ["O", 0.1381, 0.1212, 0.9705], ["Ti", 0.2386, 0.5291, 0.7509], ["Ti", 0.454, 0.4677, 0.679], ["Ti", 0.3867, 0.23, 0.6102], ["O", 0.6507, 0.1632, 0.7154], ["O", 0.8276, 0.0004, 0.7819], ["O", 0.5335, 0.4829, 0.5441], ["O", 0.5992, 0.1107, 0.469], ["O", 0.2081, 0.4666, 0.87], ["O", 0.1387, 0.0024, 0.8921], ["Ti", 0.5882, 0.8345, 0.6126], ["Ti", 0.5623, 0.0443, 0.6907], ["O", 0.1796, 0.5692, 0.9526], ["O", 0.4142, 0.0815, 0.6492], ["O", 0.9409, 0.8923, 0.6444], ["O", 0.3487, 0.5256, 0.7978], ["O", 0.6093, 0.5184, 0.6781], ["O", 0.9116, 0.3594, 0.5679], ["Ti", 0.1898, 0.1144, 0.5163], ["O", 0.1103, 0.6329, 0.4649], ["O", 0.6094, 0.4379, 0.79], ["O", 0.0541, 0.451, 0.6217], ["O", 0.7276, 0.9984, 0.5366], ["O", 0.8136, 0.7123, 0.8951], ["O", 0.5755, 0.8586, 0.7951], ["O", 0.8842, 0.5281, 0.7076], ["O", 0.1583, 0.6605, 0.7686], ["O", 0.2868, 0.8976, 0.9592], ["Ti", 0.6816, 0.3469, 0.8318], ["O", 0.2671, 0.84, 0.6938], ["O", 0.2265, 0.2445, 0.6215], ["O", 0.9682, 0.8698, 0.5604], ["O", 0.8232, 0.7597, 0.8094], ["O", 0.7599, 0.5306, 0.5489], ["O", 0.7714, 0.4623, 0.8644], ["O", 0.1039, 0.0638, 0.4719], ["Ti", 0.1695, 0.7614, 0.8159], ["O", 0.2145, 0.7732, 0.571], ["Ti", 0.8616, 0.3723, 0.912], ["Ti", 0.068, 0.2828, 0.6001], ["Ti", 0.2836, 0.0005, 0.6801], ["O", 0.5002, 0.9292, 0.5691], ["O", 0.2244, 0.7407, 0.879], ["Ti", 0.5684, 0.039, 0.5283], ["O", 0.8736, 0.6014, 0.6334], ["O", 0.7366, 0.2217, 0.7992], ["O", 0.6494, 0.9754, 0.641], ["O", 0.6474, 0.3326, 0.5003], ["O", 0.881, 0.8915, 0.4696], ["O", 0.2708, 0.9953, 0.5466], ["O", 0.9057, 0.2787, 0.7422], ["O", 0.9885, 0.2663, 0.9368], ["Ti", 0.857, 0.8473, 0.9206], ["Ti", 0.7402, 0.6234, 0.6927], ["O", 0.3403, 0.6027, 0.705], ["Ti", 0.3064, 0.7093, 0.6609], ["O", 0.0967, 0.2168, 0.5484], ["O", 0.5119, 0.1018, 0.8957], ["O", 0.8003, 0.4249, 0.9594]]}, "definitions": "The barrier for holes is the channel's valence edge less the insulator's, and that for electrons is the insulator's conduction edge less the channel's. By our own rule, the glass's valence edge passes over one filled level for every 20 anions, which in oxides usually puts it 0.2 to 0.7 eV under the highest, and with nitrogen can put it further. Its conduction edge passes over up to as many empty levels that are spread over fewer than ten atoms.", "run_times": ["r²SCAN and HSE06 on the channel's crystal in our DFT code (8 atoms): 15 s on 16 vCPUs (AMD EPYC).", "melt, quench and vibrations of the glass with PET-MAD, 6 runs (105 atoms): 1,273 to 3,228 s each on 4 vCPUs (AMD EPYC, Intel Xeon).", "r²SCAN relaxation of the glass in our DFT code, 6 runs (105 atoms): 143 to 1,404 s each on 16 vCPUs (AMD EPYC, Intel Xeon).", "levels of the glass in our DFT code, once with HSE06 and twice with dielectric-dependent PBE0, 6 runs (105 atoms): 282 to 732 s each on 16 vCPUs (AMD EPYC).", "melt and quench of the insulator on the channel with PET-MAD, 10 runs (220 atoms): 542 to 1,362 s each on 16 vCPUs (Intel Xeon).", "r²SCAN relaxation of the stack in our DFT code, 10 runs (220 atoms): 165 to 493 s each on 16 vCPUs (AMD EPYC, Intel Xeon)."]}